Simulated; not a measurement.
{"formula": "HfPd3", "space_group": "P6_3/mmc", "property": "Seebeck coefficient against doping and temperature", "of": {"carriers": "electrons"}, "method": {"name": "Boltzmann equation at a constant relaxation time, on HSE06's bands with spin–orbit coupling, as our own script fitted them to its levels and r²SCAN's", "program": "The DFT code and BoltzTraP2 26.3.1", "known_error": "In our tests on five undoped semimetals at 300 K, it had the wrong sign in two, and missed the measured coefficients by 8 to 79 μV/K, while it gave another, Fe₂VAl, a false gap of about 1 eV. In later tests with the DFT code on ScAs and WSi₂, whose bands overlap by over 1 eV, it had the right signs, and missed their small coefficients by up to 7 μV/K. Our only test on a doped crystal whose bands overlap by over 0.1 eV in r²SCAN was Cu₃SbSe₄, which is really a semiconductor, and there it missed measured coefficients by up to 370 μV/K. Our checks add no k-points between the lines that a note describes, so a value can occasionally be off by several times what they show, above all where many bands cross near an edge, as in a supercell."}, "notes": ["Each mass is that of one parabolic band with as many electrons and the same conductivity or Seebeck coefficient. Those are of the electrons alone, and count the undoped crystal's own among them.", "The values without an axis are for grains of all orientations side by side.", "While one sign of carrier conducts, the coefficient depends on how the relaxation time changes with energy, and not on its length. The second set of values has scattering in proportion to the density of states, which in doped crystals missed measurements by more, nearly always falling short, and sometimes had the wrong sign. Among undoped semimetals it had the measured sign in CoSi, NbP, NbAs, TaAs and ScAs, but on r²SCAN's bands not in Fe₂VAl.", "Doping only moves the Fermi level in the static crystal's bands, which is crude at 10²¹ per cm³. Phonon drag and polarons are left out, and whether the crystal can be so doped or so heated isn't calculated."], "caution": "Some of these results are doubtful; see the notes after them.", "values": {"net_doping_per_cm3": [1e+18, 1e+19, 1e+20, 1e+21], "seebeck_coefficient_microvolt_per_K": {"300 K": [1, 1, 1, 2], "600 K": [3, 3, 3, 5], "900 K": [6, 6, 6, 8]}, "seebeck_coefficient_with_scattering_by_density_of_states_microvolt_per_K": {"300 K": [6, 6, 6, 5], "600 K": [13, 13, 12, 11], "900 K": [19, 19, 19, 18]}, "seebeck_coefficient_by_axis_microvolt_per_K": {"a": {"300 K": [5, 5, 5, 6], "600 K": [10, 10, 10, 12], "900 K": [15, 15, 15, 18]}, "c": {"300 K": [-4, -4, -5, -3], "600 K": [-7, -7, -7, -4], "900 K": [-7, -7, -7, -4]}}, "conductivity_over_relaxation_time_1e18_per_ohm_m_s": {"300 K": [180, 180, 180, 180], "600 K": [180, 180, 180, 180], "900 K": [180, 180, 180, 180]}, "conductivity_over_relaxation_time_by_axis_1e18_per_ohm_m_s": {"a": {"300 K": [160, 160, 160, 150], "600 K": [160, 160, 160, 150], "900 K": [160, 160, 160, 150]}, "c": {"300 K": [230, 230, 230, 250], "600 K": [230, 230, 230, 240], "900 K": [230, 230, 230, 240]}}, "undoped_seebeck_coefficient_microvolt_per_K": {"300 K": 1, "600 K": 3, "900 K": 6}, "undoped_seebeck_coefficient_with_scattering_by_density_of_states_microvolt_per_K": {"300 K": 6, "600 K": 13, "900 K": 19}, "undoped_seebeck_coefficient_by_axis_microvolt_per_K": {"a": {"300 K": 5, "600 K": 10, "900 K": 15}, "c": {"300 K": -4, "600 K": -7, "900 K": -7}}, "undoped_conductivity_over_relaxation_time_1e18_per_ohm_m_s": {"300 K": 180, "600 K": 180, "900 K": 180}, "undoped_conductivity_over_relaxation_time_by_axis_1e18_per_ohm_m_s": {"a": {"300 K": 160, "600 K": 160, "900 K": 160}, "c": {"300 K": 230, "600 K": 230, "900 K": 230}}, "undoped_carriers_of_each_sign_per_cm3": {"300 K": 1.3e+21, "600 K": 1.3e+21, "900 K": 1.4e+21}, "fermi_level_above_the_conduction_band_bottom_eV": {"300 K": [0.47, 0.47, 0.48, 0.59], "600 K": [0.46, 0.46, 0.48, 0.59], "900 K": [0.46, 0.46, 0.47, 0.59]}, "conductivity_mass_in_electron_masses": {"300 K": [0.58, 0.58, 0.59, 0.7], "600 K": [0.6, 0.6, 0.61, 0.71], "900 K": [0.63, 0.63, 0.64, 0.74]}, "seebeck_mass_in_electron_masses": {"300 K": [0.75, 0.75, 0.74, 0.59], "600 K": [0.73, 0.73, 0.72, 0.6], "900 K": [0.71, 0.71, 0.7, 0.61]}, "overlap_of_these_bands_eV": 1.39}, "structure": {"cell": {"a": 5.62, "c": 9.228}, "sites": [["Hf", "2a", 0, 0, 0], ["Hf", "2c", "1/3", "2/3", 0.25], ["Pd", "6g", 0.5, 0, 0], ["Pd", "6h", 0.8309, 0.6618, 0.25]], "relaxed_in": "r²SCAN", "starting_structure": "a measured one from the Crystallography Open Database"}, "ground_state": {"method": "r²SCAN", "program": "dft", "energy_above_hull_meV_per_atom": 0, "magnetic_order": "none"}, "notes_on_the_results": {"notes": ["The bands are r²SCAN's, corrected by a fit to HSE06's own levels at 48 k-points. Near the edges the fit misses a point that is left out of it by about 6 meV, on average.", "The bands have an overlap of 1.39 eV. A narrow gap or an overlap can change much with the method, and these results with it. HSE06 was made self-consistent on a thin k-mesh, which can widen a narrow gap by about 0.05 eV.", "Within 0.3 eV of their bottom, the conduction bands have minima at K (2 valleys). Valleys with a barrier of under 15 meV between them count as one. Where two bands cross, the interpolation can make the crossing look like a valley.", "The sums count the calculated bands' states within 1.2 eV of the band edges, with BoltzTraP2's limit on the Fermi function's argument (fd._FD_XMAX) set to 60. For the second set, our script finds the mean squared velocity at each energy in bins of 0.005 meV, on up to eight randomly shifted k-meshes.", "BoltzTraP2 interpolated the bands from 2,819 k-points that symmetry leaves distinct, and misses further points in and around the overlap by about 2 meV. The crystal's lattice planes lie up to 9.2 Å apart, so each k-point near a band edge was put on a line of 16 across the zone, at right angles to those planes. As a check, the sums were repeated with lines of half as many, and with a Fourier series that is smoother from one line to the next, and on a coarser mesh of the interpolated bands, each time with other random shifts. That changes the given tables of Seebeck coefficients and conductivities by 1% or less, with a coefficient's size taken as at least 86 μV/K and at most 500.", "If the real crystal has a gap, even HSE06 may leave it too narrow or closed, since the structure was relaxed without one, which can move the bonds that set it.", "The undoped crystal's own electrons and holes change the coefficient by 10 μV/K or more up to 10²¹ per cm³ at 300 K, up to 10²¹ at 600 K and up to 10²¹ at 900 K, and the second set's often at heavier doping and lower temperature too. Those values, of which some even have their sign reversed, hang on the overlap, and on giving electrons and holes the same relaxation time.", "The undoped values hang on the overlap, and the coefficient above all on the assumption that electrons and holes have the same relaxation time.", "No doping that was calculated gives the coefficient the carriers' own sign, so they have no power factor."]}, "run_times": {"this_property": ["r²SCAN+SOC single point with band energies, 18 runs (16 atoms, 320 k-points): from 22 s (bands at 6 k-points) to 1.9 min (bands at 44 k-points) on 16 vCPUs, summing to 24 min.", "Gaussian-process model of a hybrid's correction to the bands, 4 runs: 2 s each on 4 vCPUs (AMD EPYC), summing to 8 s.", "HSE06+SOC single point with band energies, 7 runs (16 atoms, 18 k-points, bands at 6 k-points, light settings): 83 s to 3.8 min each on 32 vCPUs, summing to 18 min.", "r²SCAN+SOC single point with band energies, 47 runs (16 atoms, 320 k-points): from 62 s to 6.0 min (both of those: bands at 47 k-points) on 16 vCPUs (Intel Xeon), summing to 1.9 h.", "BoltzTraP2, band interpolation and Boltzmann transport, 4 runs (16 atoms, 28 bands): from 1.7 min to 3.5 min (both of those: 2,819 irreducible k-points) on 4 vCPUs (AMD EPYC), summing to 10 min.", "BoltzTraP2, band interpolation and search for valleys (16 atoms, 28 bands, 611 irreducible k-points): 14 s on 4 vCPUs (AMD EPYC).", "Together these used 47 vCPU-hours."]}}